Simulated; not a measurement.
{"formula": "C5H6BiCl4N", "space_group": "Cc", "property": "refractive index and optical absorption", "method": {"name": "r²SCAN with spin–orbit coupling, by independent particles, with the shift that would give HSE06's gap without the coupling, and without excitons, local fields or phonons", "program": "dft", "known_error": "In our tests it missed 15 measured gaps of compounds of Tl, Pb or Bi by 0.4 eV on average, mostly too low, and eight refractive indices were 4% too high."}, "notes": ["Each transition is smeared by 0.1 eV, which limits how well an onset is placed.", "Local fields would lower the index and the absorption most for light polarised perpendicular to its chains.", "The remaining notes are on the crystal's structure and ground state.", "Without spin–orbit coupling, the gap in r²SCAN+rVV10 of a compound of Pb, Bi or Po can be far wider than the real one, as it is in PbTe and Bi₂Te₃.", "With spin–orbit coupling a gap in r²SCAN+rVV10 is usually too narrow, so it needn't be nearer the real one than the gap without."], "values": {"refractive_index_at_long_wavelengths": 1.9, "electronic_permittivity": 3.61, "refractive_index_at_589_nm": 1.97, "refractive_index_at_589_nm_by_polarisation": {"nearly perpendicular to the ab plane": 1.87, "along b": 2.01, "at 7° from a": 2.01}, "birefringence_at_long_wavelengths": 0.128, "birefringence_at_589_nm": 0.139, "abbe_number": 17, "onset_of_direct_absorption_at_1_per_μm_eV": 3.77, "onset_above_band_gap_eV": 0.0, "onset_of_direct_absorption_at_10_per_μm_eV": 4.01, "direct_absorption_at_589_nm_per_μm": 0, "efficiency_of_an_ideal_solar_cell_0.5_μm_thick_by_direct_absorption_percent": 0.3}, "structure": {"cell": {"a": 12.551, "b": 13.018, "c": 7.13, "beta": 118.15}, "sites": [["N", "4a", 0.0232, 0.1662, 0.001], ["H", "4a", 0.062, 0.2362, 0.0077], ["H", "4a", 0.0898, 0.0829, 0.5381], ["H", "4a", 0.1803, 0.0917, 0.0552], ["H", "4a", 0.2606, 0.4292, 0.4264], ["H", "4a", 0.3658, 0.2614, 0.4535], ["H", "4a", 0.3745, 0.4076, 0.9662], ["Bi", "4a", 0.4702, 0.0855, 0.9918], ["C", "4a", 0.037, 0.014, 0.5176], ["C", "4a", 0.0887, 0.0808, 0.028], ["C", "4a", 0.353, 0.4283, 0.454], ["C", "4a", 0.4085, 0.3352, 0.4675], ["C", "4a", 0.4174, 0.4814, 0.9776], ["Cl", "4a", 0.1032, 0.4098, 0.9302], ["Cl", "4a", 0.1093, 0.2832, 0.4515], ["Cl", "4a", 0.3275, 0.0729, 0.56], ["Cl", "4a", 0.3263, 0.2183, 0.0091]], "relaxed_in": "r²SCAN+rVV10", "starting_structure": "a measured one from the Crystallography Open Database"}, "ground_state": {"method": "r²SCAN+rVV10", "program": "dft", "energy_above_hull_meV_per_atom": 129, "magnetic_order": "none"}, "notes_on_the_results": {"notes": ["Every transition is moved up by 0.76 eV, which without the coupling would make the least direct gap 4.03 eV, as in HSE06. The coupling narrows r²SCAN's least direct gap by 0.25 eV, to 3.01 eV, which the shift makes 3.77 eV. It narrows r²SCAN's band gap by 0.25 eV, and the same change turns the 4.02 eV in HSE06 into 3.77 eV.", "All polarisations reach 1 per μm together, at 3.77 eV.", "Up to 11 eV, the mean ε₂, smoothed, has peaks of 2.1 at 4.3 eV, 4.2 at 5.5 eV and 4.3 at 6.7 eV.", "Without the coupling, by the same functional and shift, absorption would reach 1 per μm at 4.14 eV, which is 0.12 eV above its band gap of 4.02 eV; the spread between polarisations would be 0.65 eV; the index at 589 nm would be 1.93; the Abbe number would be 22.2; a film's efficiency would be 0.0%.", "HSE06's own gap with the coupling is 3.56 eV, where this spectrum takes 3.77."]}, "run_times": {"this_property": ["r²SCAN single point (34 atoms, 18 k-points): 30 s on 4 vCPUs (Intel Xeon).", "r²SCAN single point (34 atoms, 72 k-points): 9 s on 16 vCPUs (AMD EPYC).", "r²SCAN single point with band energies, 2 runs (34 atoms, 18 k-points): 10 s (bands at 18 k-points) and 24 s (bands at 68 k-points) on 16 vCPUs (AMD EPYC).", "HSE06 single point with band energies (34 atoms, 12 k-points, bands at 1 k-point): 73 s on 16 vCPUs (AMD EPYC).", "r²SCAN+SOC single point with band energies (34 atoms, 18 k-points, with a search for the band edges): 5.7 min on 16 vCPUs (AMD EPYC).", "r²SCAN+SOC single point with independent-particle optics (34 atoms, 18 k-points, 144-point k-mesh for the optics, 214 empty bands): 15 min on 16 vCPUs (AMD EPYC).", "r²SCAN single point with independent-particle optics, 2 runs (34 atoms, 107 empty bands): 77 s (18 k-points, 144-point k-mesh for the optics) and 2.6 min (36 k-points) on 16 vCPUs (AMD EPYC).", "Together these used 7.1 vCPU-hours."]}}